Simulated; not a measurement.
{"formula": "Mn2ZrSnO6", "space_group": "R3", "property": "relaxed structure and formation energy", "method": {"name": "r²SCAN+U (U = 1.7 eV on Mn)", "program": "dft", "known_error": "On oxides and halides with a U in our tests, it missed measured formation enthalpies by 0.03 eV per atom and volumes by 1% on average. Its competing phases and elements may have used any of our builds. Put on one zero, their energies agreed within 0.13 meV per atom in nine of ten, but about one magnetic run in fifty ended in another state."}, "notes": ["A learned potential took the relaxation's first steps, and DFT finished it. No distortion of lower symmetry was looked for, except any that an order of spins or orbitals brings, so the crystal may be unstable against one.", "The values with spin–orbit coupling rest on a further run, with no atom moved and the spins started along c. All the others leave it out.", "The hull is built from a list of measured and predicted phases of these elements, in the same method. Most of those were relaxed by a learned potential and then loosely by DFT, which in a few left the potential's cell as it was.", "The energies of the metals with a U, and of O₂, F₂ and Cl₂, each have a shift that is fitted to measured formation enthalpies.", "A label such as Mn1 counts that element's sites, in the structure's order.", "Our list of phases has no other structure of this formula, so none was compared.", "In our tests on oxides of divalent Mn or Ni, the gap in r²SCAN with a U was mostly too narrow, by up to 1.8 eV.", "r²SCAN+U can choose the wrong magnetic order, or give one to a crystal that really has none."], "structure": {"cell": {"a": 5.403, "c": 14.291}, "sites": [["Mn", "3a", 0, 0, 0], ["Mn", "3a", 0, 0, 0.4955], ["Zr", "3a", 0, 0, 0.2169], ["Sn", "3a", 0, 0, 0.7142], ["O", "9b", 0.0467, 0.3502, 0.7842], ["O", "9b", 0.0486, 0.6932, 0.286]], "relaxed_in": "r²SCAN+U (U = 1.7 eV on Mn)", "before_relaxation": {"source": "a calculated one from the Alexandria database", "space_group": "R3", "cell": {"a": 5.465, "c": 14.505}, "sites": [["Mn", "3a", 0, 0, 0], ["Mn", "3a", 0, 0, 0.4955], ["Zr", "3a", 0, 0, 0.215], ["Sn", "3a", 0, 0, 0.7122], ["O", "9b", 0.0466, 0.3518, 0.7813], ["O", "9b", 0.0481, 0.6921, 0.2829]]}}, "values": {"formation_energy_eV_per_atom": -2.516, "energy_above_hull_meV_per_atom": 28, "band_gap_eV": 2.79, "gap_is_direct": false, "least_direct_gap_eV": 2.9, "density_g_per_cm3": 5.73, "volume_Å3_per_atom": 12.04, "magnetic_order": "ferrimagnetic", "kind_of_order_is_decided_in_this_method": true, "net_moment_μB_per_formula_unit": 0.0, "formation_energy_with_spin_orbit_eV_per_atom": -2.514, "band_gap_with_spin_orbit_eV": 2.79, "dimensions_of_bonding": 3, "is_polar": true, "nearest_neighbours_Å": {"Sn–O": 2.04, "Zr–O": 2.06, "Mn–O": 2.11}, "neighbours": {"Mn1": "6 O (3 at 2.12 and 3 at 2.34 Å) [MnO₆ octahedron, uneven bonds, angles 74 to 110°]", "Mn2": "6 O (3 at 2.11 and 3 at 2.39 Å) [MnO₆ octahedron, uneven bonds, angles 71 to 111°]", "Zr": "6 O (3 at 2.06 and 3 at 2.17 Å) [ZrO₆ octahedron, angles 82 to 99°]", "Sn": "6 O (3 at 2.04 and 3 at 2.11 Å) [SnO₆ octahedron, angles 83 to 98°]", "O1": "1 Sn at 2.04 Å, 2 Mn at 2.11 and 2.34 Å and 1 Zr at 2.17 Å", "O2": "1 Zr at 2.06 Å, 1 Sn at 2.11 Å and 2 Mn at 2.12 and 2.39 Å"}, "shortest_distances_of_other_pairs_Å": {"Mn–Zr": 3.1, "Mn–Sn": 3.12, "Mn–Mn": 3.89, "Zr–Sn": 3.9}, "lowest_mixture_of_other_formulas": [{"formula": "Mn2SnO4", "space_group": "Imma", "share_of_atoms": 0.7, "formation_energy_eV_per_atom": -1.989, "structure_is_from": "the Materials Project"}, {"formula": "ZrO2", "space_group": "P2_1/c", "share_of_atoms": 0.3, "formation_energy_eV_per_atom": -3.841, "structure_is_from": "the Materials Project"}], "energy_above_that_mixture_meV_per_atom": 28}, "notes_on_the_results": {"notes": ["Through its 6 O, Mn1 shares a face with 1 Zr, edges with 3 Sn, and corners with 6 Mn (Mn–O–Mn 122 to 123°) and 3 Zr. Through its 6 O, Mn2 shares a face with 1 Sn, edges with 3 Zr, and corners with 6 Mn (Mn–O–Mn 122 to 123°) and 3 Sn. Through its 6 O, Zr shares a face with 1 Mn, edges with 3 Mn, and corners with 3 Mn and 6 Sn. Through its 6 O, Sn shares a face with 1 Mn, edges with 3 Mn, and corners with 3 Mn and 6 Zr.", "The formation energy is relative to Mn's fitted energy, ω-Zr (not its usual form), grey Sn and O₂'s fitted energy.", "Its opposed Mn moments are equal, as in an antiferromagnet, and it counts as ferrimagnetic only because no symmetry relates their sites.", "Occupations of the d shells' natural orbitals, out of 1 for each spin, with U = 1.7 eV on Mn: Mn1, majority 1.00 × 2, 0.99 × 3 and minority 0.08 × 2, 0.04, 0.03 × 2; Mn2, majority 1.00 × 2, 0.99 × 3 and minority 0.08 × 2, 0.04, 0.03 × 2.", "The band gap runs from the top of the valence bands at a point near k = (0.02, 0, 0.32) in the spin of the positive moments to the bottom of the conduction bands at Γ in the other. At their nearest, the two edges' k-points lie 0.14 Å⁻¹ apart. The least direct gap within one spin lies at Γ. Here k is in the reciprocal axes of the conventional cell."]}, "run_times": {"relaxation_and_ground_state": ["The learned potential PET-OMat, first guess at the structure, which DFT may not use (10 atoms): 17 s on 4 vCPUs (AMD EPYC).", "r²SCAN+U single point, 9 runs (spin-polarised): from 9 s (10 atoms, 98 k-points, light settings) to 30 s (10 atoms, 7×7×7 k-mesh) on 4 vCPUs (AMD EPYC), summing to 2.4 min.", "r²SCAN+U single point, 4 runs (20 atoms, spin-polarised, light settings): from 14 s (54 k-points) to 16 s (64 k-points) on 16 vCPUs (AMD EPYC), summing to 59 s.", "r²SCAN+U relaxation (10 atoms, 98 k-points, spin-polarised, 6 steps): 11 s on 16 vCPUs (AMD EPYC).", "r²SCAN+U single point with band energies, 3 runs (10 atoms, 7×7×7 k-mesh, spin-polarised): from 10 s (bands at 22 k-points) to 14 s (bands at 89 k-points) on 16 vCPUs (AMD EPYC), summing to 34 s.", "r²SCAN+U single point with band energies (10 atoms, 4×4×4 k-mesh, bands at 14 k-points, spin-polarised): 14 s on 4 vCPUs (AMD EPYC).", "r²SCAN+U+SOC single point with band energies (10 atoms, 4×4×4 k-mesh, bands at 14 k-points): 10 s on 16 vCPUs (AMD EPYC).", "Together these used 42 vCPU-minutes."]}}